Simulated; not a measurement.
{"step": "Ir(CH3NC(CH3)NCH2)* → Ir* + CH3NC(CH3)NCH2*", "face": "IrAl(110)", "about": "Part of a network of reactions for the thermal atomic layer deposition of IrAl on itself. The slab was cut from the crystal at rev-vdW-DF2's lattice (a = 3.006 Å), and is 6.5 Å thick, with its lowest 50% of atoms held and Al and Ir outermost. In rev-vdW-DF2 it had the lowest surface energy, by only 1 to 3%, of 8 endings of 5 low-index faces that aren't polar, each in its smallest cell, at chemical potentials midway between those of the film's equilibria with its two neighbouring solids. In rev-vdW-DF2's tests of this slab with Cl, CO and an adatom, a finer k-mesh than the energies' moved an energy of adsorption by up to 0.04 eV (2.2%), a wider cell (where the site was the same) by 0.02 eV (1.0%), and more held layers by 0.08 eV (4.1%), where the percentages are of those energies' mean size.", "method": "Plane-wave PAW DFT in our DFT code. rev-vdW-DF2 made the structures and vibrations, from starts that learned potentials proposed, and r²SCAN+rVV10, optB88-vdW and RPBE are single points on those structures. optB88-vdW is close kin to rev-vdW-DF2, so their agreement shows little, and RPBE has no dispersion, so it binds large fragments too weakly. A star marks what is adsorbed. Each fragment is alone in its cell on a clean face, where a film that grows is crowded and rough. Energies are electronic, with no zero-point energy unless they say so. The slab is Al32Ir32, with its lowest 32 atoms held, in a cell of 1.02 nm² by 25 Å, with a dipole correction. Its k-mesh is 2×2 shifted for structures and 3×3 for energies, which are extrapolated from a Gaussian smearing of 0.2 eV. Each energy had a search for lower electronic states. rev-vdW-DF2's also tested for a magnet, and the other methods have spin only where it found one. Wavenumbers are with the slab held still, so by the reduced mass the stretch of a bond to one of its atoms is too low, by up to about half where that atom is much the lighter. Reactants and products are each at their lowest found, and apart, from runs that aren't among those timed here. Atoms count as bonded within 1.22 times the sum of their covalent radii plus 0.1 Å, and hollows of different stacking aren't told apart.", "search": "The learned potential PET-MAD began 32 scans, and refined the lowest, which it also tried at 24 other places. Another learned potential climbed from 32 copies of the lowest tops. DFT tried 3 of the lowest paths, and a lower one may exist. Moves between sites and conformers are taken to be faster than the step. One calculator jumped between all these structures, which is the likely cause of any warning on its trajectory's energy.", "known_errors": ["Against 15 barriers of small molecules on Ru, Rh, Ir and NiAl, derived from measurements (three are those of functionals that match molecular beams, one of them RPBE), the mean absolute error was 0.41 eV (46% of the mean size) in rev-vdW-DF2, 0.50 (55%) in r²SCAN+rVV10, 0.35 (39%) in optB88-vdW and 0.16 (18%) in RPBE. On average rev-vdW-DF2 put the 7 from the gas 0.56 eV (77%) too low, the 5 splittings on the surface 0.29 eV (31%) too low and the 3 recombinations 0.28 eV (22%) too high. In rev-vdW-DF2, 29 differences between them of over 0.2 eV (0.87 on average) were 58% off, and 86% had the right sign. So rev-vdW-DF2 missed our pass mark (0.2 eV and 25%, with differences under 50% off and 85% right in sign). RPBE met it. Trends between faces are barely tested. No measured case had a halogen, a precursor or a large ligand, or was on Mo or a silicide.", "In all 26 whole reactions that were checked against tabulated enthalpies (of metal halides, carbonyls and RuO₄), all four methods put the way from the gaseous precursor to the film too far uphill, by a mean 1.6 to 1.9 eV a molecule (47% to 57% of the mean size). Their spread doesn't show this error, and how it's shared among the steps is unknown.", "A random 162 steps were searched again on PET-MAD alone, about three times as hard and from another seed. In rev-vdW-DF2 its top was over 0.1 eV lower (about 14% of a typical barrier) in 24, and that much higher in 11. Only 10 of the lower ones were converged saddles that lead to the products, and those were at most 0.5 eV lower.", "As a test of the program alone, VASP made r²SCAN+rVV10 single points on the same structures for 1099 steps of smaller fragments without spin. Its barriers differed from our DFT code's by a mean 0.004 eV (0.6% of their mean size), and by at most 0.03."], "outcome": "The top is a saddle that was converged on DFT's forces, with a negative curvature along its mode. DFT relaxations from its two sides gave the structures before and after it. Those could stop at 0.05 eV/Å, so either may be a shelf and no true minimum.", "top_above_the_reactants_eV": {"rev-vdW-DF2": 0.95, "r²SCAN+rVV10": 0.98, "optB88-vdW": 0.91, "RPBE": 1.07, "range": "0.16 eV, 16% of their mean size (0.07 eV without RPBE)"}, "reaction_energy_eV": {"rev-vdW-DF2": 0.05, "r²SCAN+rVV10": 0.12, "optB88-vdW": -0.03, "RPBE": 0.05, "range": "0.15 eV, of values near zero (0.15 eV without RPBE)", "signs": "too near zero to tell"}, "rates": {"about": "By transition-state theory, at kT/h over the highest in free energy of the top and the two sides, with no tunnelling, diffusion or count of equivalent paths. Where two fragments meet, a constant is per site, and is to be multiplied by both coverages. The adsorbate's atoms vibrate harmonically on a rigid slab, with imaginary modes and those under 50 cm⁻¹ raised to that, which understates the entropy of what is loosely bound.", "°C": [200, 300, 400], "forward": {"rev-vdW-DF2_zero_point_change_to_the_top_eV": -0.04, "rev-vdW-DF2_prefactor_over_the_top_at_300_°C_per_s": "6.9e+12", "log10_rate_constant_per_s": {"rev-vdW-DF2": [3.1, 4.8, 6.0], "r²SCAN+rVV10": [2.8, 4.6, 5.8], "optB88-vdW": [3.5, 5.2, 6.4], "RPBE": [1.8, 3.7, 5.1], "range": [1.7, 1.5, 1.3], "range_without_RPBE": [0.7, 0.6, 0.6]}}, "backward": {"rev-vdW-DF2_zero_point_change_to_the_top_eV": -0.03, "rev-vdW-DF2_prefactor_over_the_top_at_300_°C_per_s": "3.6e+12", "log10_rate_constant_per_s": {"rev-vdW-DF2": [3.3, 4.9, 6.1], "r²SCAN+rVV10": [3.8, 5.4, 6.4], "optB88-vdW": [2.9, 4.6, 5.8], "RPBE": [2.0, 3.8, 5.2], "range": [1.8, 1.6, 1.2], "range_without_RPBE": [0.9, 0.8, 0.6]}}}, "in_rev-vdW-DF2": {"apart": {"Ir(CH3NC(CH3)NCH2)*": "Ir to 1 Al and 2 Ir; C to 1 Ir; N to 1 Al and 1 Ir", "Ir*": "Ir to 2 Al and 2 Ir", "CH3NC(CH3)NCH2*": "C to 1 Ir; N to 1 Al and 1 Ir; N to 1 Al"}, "along_the_path": {"before": {"eV_against_the_top_on_the_structures_mesh": -0.45, "parting_Ir1–N11_Å": 2.03, "bonded": "Ir to 2 Al and 2 Ir; C to 1 Ir; N to 1 Al and 1 Ir"}, "top": {"eV_against_the_top_on_the_structures_mesh": 0.0, "parting_Ir1–N11_Å": 2.44, "bonded": "Ir to 2 Al and 2 Ir; C to 1 Ir; N to 1 Al and 1 Ir; N to 1 Al"}, "after": {"eV_against_the_top_on_the_structures_mesh": -0.1, "parting_Ir1–N11_Å": 2.83, "bonded": "Ir to 2 Al and 2 Ir; C to 1 Ir; N to 1 Al and 1 Ir; N to 1 Al"}}, "at_the_top": {"bonds_to_the_slab_Å": {"Ir1–Al(s)": [2.32, 2.32], "Ir1–Ir(s)": [2.55, 2.83], "C2–Ir(s)": [2.14], "N5–Al(s)": [2.08], "N5–Ir(s)": [2.23], "N11–Al(s)": [2.37]}, "own_bonds_Å": {"C2–N5": 1.48, "N5–C6": 1.38, "C6–C7": 1.5, "Ir1–N11": 2.44, "C6–N11": 1.31, "N11–C12": 1.47}, "bader_charge_e": -1.89, "bader_charges_e": {"Ir1": -1.05, "C2": 0.15, "N5": -1.24, "C6": 0.99, "C7": 0.01, "N11": -1.2, "C12": 0.31}, "work_function_eV": {"clean": 5.22, "with_it": 3.93}, "d_band_centre_of_the_bonded_atoms_when_clean_eV": -1.69, "largest_move_of_a_slab_atom_Å": 0.33, "wavenumbers_cm-1": "54i 62 72 100 123 141 145 159 171 210 223 265 316 367 494 528 555 624 760 815 924 994 1002 1071 1082 1110 1127 1159 1291 1342 1372 1403 1418 1425 1436 1445 1509 2873 2912 2928 2931 2969 2970 3015 3061", "structure_Å": "Ir1 0.00 0.00 1.46; C2 -1.83 -5.24 1.80; H3 -2.77 -5.39 2.34; H4 -1.01 -5.68 2.39; N5 -1.58 -3.79 1.56; C6 -1.81 -2.87 2.55; C7 -2.41 -3.36 3.84; H8 -2.27 -2.62 4.65; H9 -3.49 -3.53 3.72; H10 -1.95 -4.31 4.15; N11 -1.66 -1.59 2.29; C12 -2.24 -0.60 3.20; H13 -3.32 -0.77 3.35; H14 -2.15 0.40 2.73; H15 -1.74 -0.59 4.18; Al(s) 0.83 1.62 0.02; Al(s) -1.24 -1.29 -0.03; Ir(s) -1.87 1.31 -0.21; Ir(s) 1.59 -1.12 -0.19; Ir(s) -1.80 -6.07 -0.16; Al(s) -2.88 -3.59 -0.05; Ir(s) -0.18 -3.71 -0.17"}}, "run_times": ["a search for a fragment's poses with the learned potential PET-MAD (79 atoms): 443 s on 16 vCPUs (AMD EPYC).", "a search for a step's saddles with the learned potential PET-MAD (79 atoms): 850 s on 16 vCPUs (AMD EPYC).", "rev-vdW-DF2 search for a saddle and its ends in our DFT code, with the learned potential PET-MAD choosing the steps (79 atoms): 600 s on 16 vCPUs (AMD EPYC).", "rev-vdW-DF2 relaxation of a slab in our DFT code (64 atoms): 18 s on 16 vCPUs (AMD EPYC).", "rev-vdW-DF2 single point on a slab in our DFT code, with a search for lower electronic states, 3 runs (64 to 79 atoms): 13 to 211 s each on 16 vCPUs (AMD EPYC).", "r²SCAN+rVV10 single point on a slab in our DFT code, with a search for lower electronic states, 2 runs (64 to 79 atoms): 79 to 196 s each on 16 vCPUs (AMD EPYC, Intel Xeon).", "optB88-vdW single point on a slab in our DFT code, with a search for lower electronic states, 2 runs (64 to 79 atoms): 30 to 48 s each on 16 vCPUs (AMD EPYC).", "RPBE single point on a slab in our DFT code, with a search for lower electronic states, 2 runs (64 to 79 atoms): 19 to 52 s each on 16 vCPUs (AMD EPYC, Intel Xeon).", "searches for saddles and their ends with a learned potential, and not DFT (79 atoms): 7 s on one shared H100.", "rev-vdW-DF2 force constants of an adsorbate by finite differences in our DFT code, 3 runs (79 atoms): 432 to 1,024 s each on 16 vCPUs (AMD EPYC, Intel Xeon)."]}